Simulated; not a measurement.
{"formula": "KCeThTe6", "space_group": "Amm2", "property": "orbital make-up of the electronic states", "method": {"name": "r²SCAN+rVV10, with Löwdin's projections of the states", "program": "our DFT code", "known_error": "In our tests on 61 crystals, our DFT code and VASP agreed within 0.05 eV on a centre and 1 point on a share nine times in ten, but another choice of orbitals often changes a share by 10 to 60% of itself, and typically moves a centre by 0.1 eV, or by 0.3 for an early metal's d and 0.7 for a metal's p."}, "notes": ["Our DFT code projects the states on free atoms' orbitals, made orthogonal by Löwdin's method, and our own script averages over energy, so counts and shares are approximate.", "A shell's centre is the mean energy of the middle 80% of its filled states, over all its element's atoms, and its marks are the means around their 10% and 90% points. Its count includes its share of the bonds, so a formally empty shell has one too.", "Energies are from the Fermi level, and states are counted down to −12 eV, or −17 for K 3p, Ce 5d, Th 6d, Te 5s and Te 5p. A shell may have gaps between its marks, so its centre is a mean and needn't be a level. Weight in a distant band can pull a mark far out, and the centre too.", "Densities of states are of both spins, and are converged to about 5%, except beside narrow peaks and in dips. Those at the Fermi level are averaged over about 0.1 eV, so beside a steep edge they take in its tail.", "The empty d shell of K isn't projected on, though those of Ca, Sr and Ba are. So the other atoms' figures take in part of that weight, and can read up to about a fifth higher than they would beside one of those three.", "The rest of the states lies in shells that aren't named, such as most elements' outer s, or in no orbital, as between the atoms. Most metals' empty p shells aren't projected on, so their neighbours' counts and shares take in part of that weight.", "The d shells of Ce and Th are wide enough to take in part of the neighbours' states, so their weight in the filled states and at the Fermi level can be too high.", "The f shell of Th is empty in the free atom, so its count is mixed in from other states, and its weight in the filled states and at the Fermi level depends much on the projection.", "The remaining notes are on the crystal's structure and ground state.", "r²SCAN leaves the 4f electron of trivalent Ce at the Fermi level, which can make an insulator a metal. A partly filled 4f shell has several states in r²SCAN, and a calculation can end in one that is up to 0.1 eV per atom above the lowest.", "r²SCAN+rVV10 can give a metal moments that are too large, or that the real one lacks, and can choose the wrong order."], "caution": "The crystal's structure or ground state is in some doubt; see the notes after the results.", "values": {"filled_shells": {"K 3p": {"electrons_per_atom": 6.0, "centre_eV": -14.21, "lower_mark_eV": -14.3, "upper_mark_eV": -14.2}, "Ce 5d": {"electrons_per_atom": 2.2, "centre_eV": null, "lower_mark_eV": null, "upper_mark_eV": -0.8}, "Ce 4f": {"electrons_per_atom": 1.1, "centre_eV": -0.56, "lower_mark_eV": -1.7, "upper_mark_eV": 0.0}, "Th 6d": {"electrons_per_atom": 2.5, "centre_eV": null, "lower_mark_eV": null, "upper_mark_eV": -1.1}, "Th 5f": {"electrons_per_atom": 0.6, "centre_eV": -1.48, "lower_mark_eV": -4.4, "upper_mark_eV": -0.7}, "Te 5s": {"electrons_per_atom": 1.8, "centre_eV": -10.62, "lower_mark_eV": -11.9, "upper_mark_eV": -8.2}, "Te 5p": {"electrons_per_atom": 4.3, "centre_eV": -2.16, "lower_mark_eV": -4.1, "upper_mark_eV": -0.8}}, "states_at_the_fermi_level_per_eV_per_atom": 0.4, "mean_states_per_eV_per_atom_in_ranges_from_the_fermi_level": {"−1.5 to 0 eV": 0.85, "−0.3 to 0 eV": 0.35, "0 to 0.3 eV": 0.33, "0 to 1.5 eV": 1.02}, "shares_at_the_fermi_level_percent": {"Ce 4f": 66, "Te 5p": 28, "Te 5s": 2, "Ce 5d": 2, "Th 5f": 1, "Th 6d": 1, "the rest": 1}, "states_at_the_fermi_level_per_eV_per_atom_of_its_element": {"Ce 5d": 0.058, "Ce 4f": 2.41, "Th 6d": 0.022, "Th 5f": 0.032, "Te 5s": 0.01, "Te 5p": 0.17}}, "structure": {"cell": {"a": 6.068, "b": 4.426, "c": 23.761}, "sites": [["K", "2a", 0, 0, 0], ["Ce", "2a", 0, 0, 0.1806], ["Th", "2b", 0.5, 0, 0.8218], ["Te", "2a", 0, 0, 0.777], ["Te", "2b", 0.5, 0, 0.227], ["Te", "4c", 0.2456, 0, 0.6034], ["Te", "4c", 0.2587, 0, 0.4005]], "relaxed_in": "r²SCAN+rVV10", "starting_structure": "a calculated one, made by putting other elements into a structure from the Materials Project or the Crystallography Open Database and relaxing it with the learned potential PET-OMat"}, "ground_state": {"method": "r²SCAN+rVV10", "program": "our DFT code", "energy_above_hull_meV_per_atom": 23, "magnetic_order": "antiferromagnetic", "kind_of_order_is_decided_in_this_method": false}, "notes_on_the_results": {"notes": ["Part of Ce 5d lies far down, among the s bands, which pull its lower mark down to −9.3 eV, and can pull its centre too, which comes out at −2.67 eV, so neither is given as a value.", "Part of Th 6d lies far down, among the s bands, which pull its lower mark down to −9.8 eV, and can pull its centre too, which comes out at −3.13 eV, so neither is given as a value.", "Within 1.5 eV of the Fermi level the density of states, per eV and atom and averaged over about 0.1 eV, is highest (2.47) at +1.15 eV. It stays above half of that from +0.98 to +1.38 eV. Within 1.5 eV of the Fermi level it is lowest (0.13) at +0.35 eV.", "These states are calculated without spin–orbit coupling, which would split Ce 4f, Te 5p, Th 5f and Th 6d.", "The remaining notes are on the crystal's structure and ground state.", "The magnetic order is undecided, since the lowest states are too close to rank with confidence."]}, "run_times": {"this_property": ["Our DFT code, r²SCAN+rVV10 single point with density of states (36 atoms, 45 k-points, 270-point k-mesh for the density of states, spin-polarised): 81 min on 32 vCPUs (Intel Xeon)."]}}